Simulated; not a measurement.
{"formula": "PbC12N4H10Br2", "space_group": "P-1", "property": "spin–orbit splittings at the band edges", "method": {"name": "r²SCAN with spin–orbit coupling", "program": "dft", "known_error": "In our tests on 11 semiconductors with no atom heavier than tellurium, r²SCAN's split-off energies were typically 5% under the measured ones (in Carrier and Wei, arXiv:cond-mat/0403409), while its gaps are usually too narrow, and its spin splittings have had only one test against measurement (Sakano et al., arXiv:1205.3005)."}, "notes": ["The bands, and so the gap, were made self-consistent with spin–orbit coupling, with no atom moved.", "The crystal has an inversion, which with time reversal keeps every level twofold, so no band's spins are split.", "Coordinates of k are in the reciprocal axes of the conventional cell."], "caution": "The crystal's structure or ground state is in some doubt; see the notes after the results.", "structure": {"cell": {"a": 4.106, "b": 9.303, "c": 10.614, "alpha": 108.6, "beta": 94.8, "gamma": 91.84}, "sites": [["Pb", "1a", 0, 0, 0], ["C", "2i", 0.0389, 0.4074, 0.8062], ["C", "2i", 0.0929, 0.3061, 0.876], ["C", "2i", 0.1729, 0.6383, 0.3114], ["C", "2i", 0.2418, 0.5304, 0.3823], ["C", "2i", 0.2452, 0.8805, 0.2795], ["C", "2i", 0.3155, 0.7867, 0.3551], ["N", "2i", 0.0463, 0.8351, 0.1653], ["N", "2i", 0.4851, 0.5581, 0.4728], ["H", "2i", 0.088, 0.425, 0.3542], ["H", "2i", 0.1579, 0.5209, 0.8421], ["H", "2i", 0.2541, 0.3376, 0.9684], ["H", "2i", 0.3534, 0.9959, 0.3086], ["H", "2i", 0.4804, 0.8258, 0.446], ["Br", "2i", 0.4489, 0.7902, 0.8299]], "relaxed_in": "r²SCAN+rVV10", "starting_structure": "a measured one from the Crystallography Open Database"}, "values": {"r²SCAN_gap_without_the_coupling_eV": 1.77, "r²SCAN_gap_with_the_coupling_eV": 1.73, "valence_top_at": "near k = (0.13, 0.33, −0.41)", "conduction_bottom_at": "zone-boundary point k = (0, 0.5, −0.5)", "valence_spin_splitting_meV": 0, "valence_spin_splitting_coefficient_α_eV_Å": 0, "conduction_spin_splitting_meV": 0, "conduction_spin_splitting_coefficient_α_eV_Å": 0}, "ground_state": {"method": "r²SCAN+rVV10", "program": "dft", "energy_above_hull_meV_per_atom": 253, "magnetic_order": "none"}, "notes_on_the_results": {"notes": ["Without the coupling, neither edge is a threefold level that lies clear of the other bands, so no split-off energy is given.", "The remaining notes are on the crystal's structure and ground state.", "Spin–orbit coupling narrows the gap in r²SCAN+rVV10 little, if at all. In our tests on such compounds of Pb, Bi or Po, that gap was typically 20 to 30% narrower than HSE06's, which may itself be too wide."]}, "run_times": {"this_property": ["r²SCAN single point, 2 runs (29 atoms): 8 s (30 k-points) and 11 s (120 k-points) on 16 vCPUs (AMD EPYC).", "r²SCAN single point with band energies, 3 runs (29 atoms, 30 k-points): from 6 s (bands at 23 k-points) to 15 s (bands at 15 k-points) on 16 vCPUs, summing to 33 s.", "r²SCAN+SOC single point with band energies (29 atoms, 30 k-points, with a search for the band edges over many further k-points): 18 s on 16 vCPUs (AMD EPYC).", "Together these used 19 vCPU-minutes."]}}